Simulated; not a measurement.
{"material": "amorphous SiO₂/largely crystalline HfO₂ with an oxide layer of 75% Ta and 25% Al", "family": "dipole layers between amorphous silica and largely crystalline hafnia", "design": {"dopant": "Al", "codopant": "Ta", "share": 75}, "added_cations_1e14_per_cm2": {"Al": 1.81, "Ta": 5.44}, "method": "Learned potentials made this structure. NEP89 quenched the two films, and PET-MAD relaxed them, and then, with every mass set to 25 u, melted the middle of the stack at 5000 K, held it at 3200 K for 4.5 ps, cooled it to 1400 K in 9 ps and then to 100 K, and relaxed it. r²SCAN at 500 eV (PAW, Γ point, dipole correction) then relaxed it for up to 12 steps, towards 0.12 eV/Å. Atoms tagged 0 stayed where the potentials put them, and those tagged 2 moved as one body. The undoped stacks' and crystalline oxides' values were calculated beforehand in the DFT code, with the same PAW files. A threshold shift is the vacuum step of a blank, which is the same stack with a layer of HfO₂, less this stack's.", "check_against_measurements": "This method missed its check: for six elements, differences between mean shifts were 0.32 V off, where 0.25 was allowed and predicting no change gives 0.44. That supports a large change's direction, and not its size. The other quantities are unchecked. Measured with Al alone, in other stacks: +40 mV for each 10¹⁴/cm² (Suarez-Segovia et al., IEEE Electron Device Letters), and +0.12 V for 0.56 nm of its oxide (Zheng et al., IEEE Transactions on Electron Devices, 2022).", "limits": "There is no silicon channel, gate metal or fixed charge, and the layer was put at the interface by hand. The potentials have no explicit long-range electrostatics. PET-MAD's energies favour large dipoles more than r²SCAN's do, so it probably exaggerates differences between layers. The slab's free faces can set its gap. The melt's height is fixed by an assumed volume for each oxide, which the added thickness mostly repeats.", "note": "This is one small glass. Its step scatters from glass to glass by 0.6 to 1.2 V, depending on the layer, so only the mean of many is a prediction. A state's shares are as the DFT code divides it among the atoms, and another division would give other shares.", "zero_of_the_shifts": "The blank only adds HfO₂ to HfO₂, which should shift nothing, yet its vacuum step lies 0.26 ± 0.05 V from that of the stack with no layer, for an unknown cause. So the zero of these shifts is unsure by about that much, and those from the blank were mostly more negative than the measured ones.", "threshold_shift_of_all_cells_V": {"mean": 0.017, "standard_error": 0.079, "cells": 126, "mean_from_the_stack_with_no_layer": 0.278}, "r2SCAN": {"vacuum_step_hafnia_less_silica_eV": -1.271, "slab_gap_eV": 3.713, "highest_filled_state_shares": {"Si": 0.0, "O": 0.93, "Hf": 0.05, "Ta": 0.02, "Al": 0.0}, "lowest_empty_state_shares": {"Si": 0.01, "O": 0.37, "Hf": 0.03, "Ta": 0.58, "Al": 0.0}, "threshold_shift_V": -0.57, "largest_force_left_eV_per_angstrom": 0.094, "dopants": {"Al": {"effective_coordination_number": 4.88, "oxygen_bond_angstrom": 1.865, "share_of_its_oxygens_on_Si": 0.11, "share_of_its_oxygens_on_Hf": 0.78}, "Ta": {"effective_coordination_number": 4.89, "oxygen_bond_angstrom": 1.922, "share_of_its_oxygens_on_Si": 0.42, "share_of_its_oxygens_on_Hf": 0.33}}, "Si_O_Si_bridges": 42, "oxygens_on_one_Si": 12, "O_O_bonds": 0}, "structure_from_the_learned_potentials": {"cell_angstrom": [10.5, 10.5, 30.0], "elements": "Si O O O O Si Si O O O Si O Si O O Si Si O Si Si O O O O O O O Si O O Si O O O O O O O Si O Si Si O O Si O Si O O O O Si O O O O Si O O O Si O O Si O O Si O O Si Si Si O O O O Hf O O Hf Hf O O O O O Hf O O O O O Hf O O O Hf O O O O O O Hf O O Hf Hf Hf O O O O O Hf O O Hf Hf Hf O O Hf O O Hf O O O O Hf Hf O O Hf O Hf O Hf Hf O Hf Hf O O O Ta O O O O O O Ta O Al Al O O Ta O O O Ta Ta O Ta O O O", "tags": "11111010010010001101010101001101001111001001101010010010000111100101101111211121121112111212112221221111212212122111111222222121212211222212222211111111111111111111111111", "positions_angstrom": [[9.123, 4.405, 11.83], [5.684, 0.545, 12.603], [4.031, 7.282, 12.082], [7.803, 9.652, 12.925], [7.633, 4.566, 12.468], [1.683, 9.349, 6.191], [9.169, 6.902, 9.9], [3.358, 4.165, 8.787], [4.925, 0.256, 5.948], [8.686, 8.276, 10.688], [9.61, 0.079, 6.375], [5.833, 0.377, 8.415], [2.901, 1.903, 11.661], [0.012, 7.313, 9.067], [5.95, 8.423, 5.619], [5.747, 9.278, 8.685], [8.036, 2.006, 10.303], [1.645, 2.869, 11.956], [7.364, 8.308, 6.463], [5.734, 2.147, 12.403], [2.105, 6.207, 8.034], [1.5, 3.252, 14.676], [8.967, 1.576, 6.197], [10.214, 4.233, 13.0], [4.511, 8.769, 7.74], [5.436, 8.677, 10.164], [7.072, 8.589, 8.046], [4.584, 9.181, 6.146], [6.603, 2.416, 11.049], [2.392, 0.439, 12.172], [1.116, 0.447, 8.496], [4.182, 2.587, 12.387], [8.209, 4.13, 6.887], [3.106, 8.949, 5.468], [7.677, 7.002, 13.361], [6.591, 7.284, 15.727], [9.109, 3.049, 10.941], [0.484, 8.982, 16.943], [8.014, 2.541, 7.119], [8.266, 6.064, 8.788], [8.75, 9.666, 11.581], [0.682, 6.831, 7.663], [0.907, 7.991, 6.584], [10.255, 9.974, 12.14], [6.416, 10.077, 13.656], [1.533, 2.036, 8.481], [8.023, 7.053, 14.937], [8.243, 2.182, 8.691], [1.846, 5.697, 10.716], [2.145, 10.183, 7.503], [6.48, 2.259, 6.712], [1.256, 9.972, 11.502], [10.131, 0.107, 7.933], [10.202, 5.732, 7.007], [6.513, 3.038, 16.958], [7.892, 6.78, 6.294], [8.597, 5.654, 7.238], [3.987, 2.076, 7.521], [8.492, 9.428, 6.056], [9.458, 5.769, 11.023], [1.267, 3.839, 13.199], [4.063, 6.394, 9.643], [8.3, 0.439, 10.661], [5.31, 1.259, 7.152], [0.48, 10.253, 5.497], [3.416, 1.86, 10.127], [3.064, 2.584, 8.719], [1.117, 10.468, 9.994], [1.762, 8.462, 11.458], [2.675, 5.5, 9.354], [4.926, 7.208, 10.71], [6.744, 5.887, 12.654], [9.665, 7.16, 18.444], [5.251, 5.475, 18.704], [1.986, 9.228, 22.718], [5.35, 0.293, 18.66], [9.522, 5.607, 17.21], [3.889, 8.056, 20.585], [8.984, 9.228, 22.717], [4.013, 9.343, 18.838], [2.214, 6.873, 20.455], [3.736, 8.902, 24.531], [1.946, 5.478, 18.936], [0.463, 4.041, 17.27], [0.012, 2.084, 19.657], [1.982, 1.256, 22.517], [0.538, 3.944, 19.415], [0.197, 5.209, 20.93], [3.754, 5.427, 20.845], [5.485, 3.976, 22.717], [5.222, 3.098, 19.697], [8.986, 3.98, 22.72], [5.612, 6.849, 20.377], [2.236, 3.222, 20.432], [3.735, 1.209, 24.471], [0.234, 6.461, 24.482], [3.737, 10.341, 23.0], [4.249, 6.831, 16.401], [7.236, 6.46, 24.476], [1.986, 3.98, 22.715], [0.334, 10.444, 20.876], [7.199, 0.032, 20.953], [3.734, 0.313, 20.689], [5.715, 1.224, 20.293], [0.238, 3.65, 24.53], [7.417, 7.664, 20.483], [5.485, 7.756, 24.107], [0.234, 10.343, 23.001], [6.964, 4.084, 18.93], [7.234, 3.65, 24.532], [7.581, 2.268, 19.693], [0.234, 8.904, 24.53], [8.983, 1.256, 22.52], [2.652, 2.455, 18.239], [3.622, 4.12, 19.143], [0.338, 7.738, 20.561], [1.867, 10.306, 18.708], [8.939, 0.896, 20.309], [8.98, 6.49, 20.354], [8.984, 7.756, 24.108], [8.986, 6.507, 22.523], [3.737, 6.46, 24.479], [5.485, 2.504, 24.106], [5.483, 1.255, 22.521], [0.235, 1.21, 24.473], [1.896, 1.232, 20.286], [7.233, 8.901, 24.531], [1.154, 1.415, 16.444], [5.483, 6.503, 22.523], [2.469, 7.774, 18.469], [8.985, 2.505, 24.106], [1.984, 7.757, 24.111], [3.927, 2.259, 15.753], [7.148, 5.171, 20.724], [0.236, 5.095, 23.008], [5.486, 9.226, 22.715], [3.736, 5.094, 23.006], [7.236, 1.209, 24.478], [0.172, 8.998, 18.987], [7.236, 5.092, 23.005], [1.984, 6.507, 22.526], [1.985, 2.505, 24.103], [7.236, 10.343, 23.004], [3.735, 3.651, 24.531], [2.256, 5.1, 13.183], [6.253, 6.4, 11.206], [2.13, 6.804, 12.334], [5.502, 7.974, 18.548], [5.47, 5.734, 13.7], [9.088, 10.07, 18.897], [5.409, 8.837, 13.937], [9.093, 4.601, 19.028], [1.036, 6.534, 16.272], [2.101, 3.122, 16.475], [0.473, 7.168, 13.328], [5.91, 6.696, 17.364], [2.564, 6.385, 17.299], [7.433, 5.714, 17.665], [1.476, 9.565, 14.774], [4.662, 7.238, 14.548], [8.797, 5.712, 15.386], [3.624, 9.754, 16.807], [6.216, 2.782, 13.869], [1.859, 10.23, 16.562], [0.542, 7.937, 15.03], [2.828, 7.407, 14.261], [5.75, 2.106, 15.582], [3.165, 4.656, 17.019], [6.488, 0.384, 15.1], [9.163, 8.208, 15.178]]}, "structure_after_r2SCAN": {"cell_angstrom": [10.5, 10.5, 30.0], "elements": "Si O O O O Si Si O O O Si O Si O O Si Si O Si Si O O O O O O O Si O O Si O O O O O O O Si O Si Si O O Si O Si O O O O Si O O O O Si O O O Si O O Si O O Si O O Si Si Si O O O O Hf O O Hf Hf O O O O O Hf O O O O O Hf O O O Hf O O O O O O Hf O O Hf Hf Hf O O O O O Hf O O Hf Hf Hf O O Hf O O Hf O O O O Hf Hf O O Hf O Hf O Hf Hf O Hf Hf O O O Ta O O O O O O Ta O Al Al O O Ta O O O Ta Ta O Ta O O O", "tags": "11111010010010001101010101001101001111001001101010010010000111100101101111211121121112111212112221221111212212122111111222222121212211222212222211111111111111111111111111", "positions_angstrom": [[9.279, 4.278, 11.764], [5.829, 0.304, 12.635], [4.216, 7.208, 12.145], [8.016, 9.496, 12.899], [7.773, 4.41, 12.372], [1.683, 9.349, 6.191], [9.207, 6.827, 9.899], [3.358, 4.165, 8.787], [4.925, 0.256, 5.948], [8.73, 8.174, 10.691], [9.61, 0.079, 6.375], [5.833, 0.377, 8.415], [3.042, 1.718, 11.588], [0.012, 7.313, 9.067], [5.95, 8.423, 5.619], [5.747, 9.278, 8.685], [8.16, 1.887, 10.285], [1.772, 2.677, 11.827], [7.364, 8.308, 6.463], [5.875, 1.906, 12.393], [2.105, 6.207, 8.034], [1.728, 2.976, 14.498], [8.967, 1.576, 6.197], [10.41, 4.109, 12.9], [4.511, 8.769, 7.74], [5.48, 8.636, 10.158], [7.072, 8.589, 8.046], [4.584, 9.181, 6.146], [6.726, 2.206, 11.046], [2.575, 0.243, 12.086], [1.116, 0.447, 8.496], [4.324, 2.339, 12.36], [8.209, 4.13, 6.887], [3.106, 8.949, 5.468], [7.931, 6.793, 13.308], [6.925, 6.891, 15.69], [9.258, 2.912, 10.899], [0.924, 8.561, 16.888], [8.014, 2.541, 7.119], [8.266, 6.064, 8.788], [8.927, 9.551, 11.548], [0.682, 6.831, 7.663], [0.907, 7.991, 6.584], [10.44, 9.782, 12.106], [6.635, 9.836, 13.641], [1.533, 2.036, 8.481], [8.35, 6.76, 14.874], [8.243, 2.182, 8.691], [1.821, 5.6, 10.694], [2.145, 10.183, 7.503], [6.48, 2.259, 6.712], [1.419, 9.792, 11.428], [10.131, 0.107, 7.933], [10.202, 5.732, 7.007], [6.838, 2.666, 16.898], [7.892, 6.78, 6.294], [8.597, 5.654, 7.238], [3.987, 2.076, 7.521], [8.492, 9.428, 6.056], [9.548, 5.651, 10.954], [1.455, 3.664, 13.068], [4.073, 6.374, 9.705], [8.501, 0.334, 10.631], [5.31, 1.259, 7.152], [0.48, 10.253, 5.497], [3.514, 1.773, 10.048], [3.064, 2.584, 8.719], [1.192, 10.38, 9.961], [1.944, 8.288, 11.359], [2.675, 5.5, 9.354], [5.032, 7.157, 10.724], [6.927, 5.757, 12.573], [10.125, 6.648, 18.373], [5.684, 4.941, 18.576], [2.471, 8.603, 22.598], [5.784, -0.239, 18.527], [9.902, 5.163, 17.085], [4.336, 7.485, 20.488], [9.469, 8.603, 22.596], [4.455, 8.808, 18.724], [2.677, 6.293, 20.374], [4.221, 8.277, 24.411], [2.423, 4.95, 18.819], [0.823, 3.597, 17.11], [0.475, 1.552, 19.644], [2.466, 0.63, 22.396], [1.017, 3.372, 19.232], [0.676, 4.587, 20.795], [4.23, 4.846, 20.724], [5.97, 3.351, 22.596], [5.671, 2.539, 19.582], [9.471, 3.355, 22.6], [6.072, 6.283, 20.284], [2.739, 2.659, 20.328], [4.22, 0.584, 24.351], [0.719, 5.836, 24.361], [4.222, 9.716, 22.88], [4.587, 6.41, 16.382], [7.72, 5.835, 24.356], [2.471, 3.354, 22.595], [0.813, 9.841, 20.752], [7.666, -0.539, 20.825], [4.205, -0.271, 20.561], [6.188, 0.665, 20.169], [0.723, 3.025, 24.41], [7.884, 7.068, 20.395], [5.97, 7.13, 23.986], [0.719, 9.718, 22.881], [7.42, 3.544, 18.823], [7.719, 3.025, 24.412], [8.041, 1.696, 19.531], [0.719, 8.278, 24.41], [9.468, 0.631, 22.4], [2.901, 2.104, 18.083], [4.085, 3.58, 19.001], [0.8, 7.149, 20.505], [2.334, 9.861, 18.586], [9.396, 0.328, 20.183], [9.458, 5.906, 20.252], [9.469, 7.131, 23.987], [9.471, 5.882, 22.402], [4.221, 5.834, 24.358], [5.969, 1.879, 23.986], [5.968, 0.63, 22.4], [0.72, 0.584, 24.353], [2.363, 0.697, 20.225], [7.718, 8.276, 24.411], [1.547, 1.007, 16.257], [5.968, 5.878, 22.403], [2.805, 7.292, 18.42], [9.47, 1.879, 23.986], [2.469, 7.132, 23.99], [4.208, 1.806, 15.648], [7.603, 4.585, 20.62], [0.72, 4.47, 22.887], [5.971, 8.601, 22.594], [4.221, 4.468, 22.885], [7.721, 0.584, 24.357], [0.683, 8.45, 18.949], [7.72, 4.467, 22.885], [2.469, 5.882, 22.406], [2.47, 1.88, 23.982], [7.721, 9.718, 22.883], [4.22, 3.026, 24.41], [2.5, 4.881, 13.035], [6.384, 6.336, 11.16], [2.321, 6.644, 12.293], [5.938, 7.444, 18.478], [5.668, 5.54, 13.619], [9.591, 9.516, 18.782], [5.692, 8.57, 13.971], [9.546, 4.075, 18.894], [1.365, 6.106, 16.21], [2.423, 2.741, 16.257], [0.703, 6.934, 13.272], [6.312, 6.187, 17.27], [2.913, 5.905, 17.212], [7.854, 5.231, 17.572], [1.785, 9.211, 14.718], [4.893, 6.984, 14.565], [9.17, 5.424, 15.264], [4.024, 9.224, 16.668], [6.423, 2.55, 13.819], [2.28, 9.836, 16.486], [0.859, 7.589, 15.042], [3.043, 7.077, 14.312], [6.043, 1.788, 15.511], [3.548, 4.21, 16.818], [6.814, 0.112, 15.078], [9.473, 7.924, 15.149]]}, "run_times": ["melt and quench of 2 cells with the learned potential PET-MAD, 64 runs (170 atoms): 2,696 to 5,265 s each on 4 vCPUs (AMD EPYC, Intel Xeon).", "r²SCAN relaxation, 128 runs (170 atoms): 122 to 1,030 s each on 16 vCPUs (AMD EPYC, Intel Xeon).", "HSE06 single point, 4 runs (170 atoms): 577 to 1,175 s each on 16 vCPUs (Intel Xeon)."]}